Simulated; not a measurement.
{"formula": "Ba2Ti3S8", "space_group": "C2/m", "property": "band gap under pressure", "method": {"name": "r²SCAN+rVV10, from cells of slightly less and more volume with the shape and atoms relaxed, at 0 K", "program": "dft", "known_error": "In our tests of r²SCAN on nine mostly stiff crystals without moments, the gap's dE/d ln V was on average 1.0 eV from the measured one and its dE/dP 7 meV per GPa, though a soft crystal's error per GPa can be many times that."}, "caution": "Some of these results are doubtful; see the notes after them.", "values": {"gap_slope_with_pressure_meV_per_GPa": -33.6, "gap_slope_with_log_volume_eV": 1.82, "least_direct_gap_slope_with_log_volume_eV": 1.81, "hydrostatic_bulk_modulus_GPa": 54.1}, "structure": {"cell": {"a": 14.73, "b": 7.216, "c": 6.308, "beta": 107.39}, "sites": [["Ba", "4i", 0.2593, 0, 0.8192], ["Ti", "2a", 0, 0, 0], ["Ti", "4h", 0, 0.2615, 0.5], ["S", "4i", 0.0949, 0, 0.3891], ["S", "4i", 0.3947, 0, 0.533], ["S", "8j", 0.0928, 0.2353, 0.888]], "relaxed_in": "r²SCAN+rVV10", "starting_structure": "a calculated one from the Alexandria database"}, "ground_state": {"method": "r²SCAN+rVV10", "program": "dft", "energy_above_hull_meV_per_atom": 104, "band_gap_eV": 0.93, "magnetic_order": "none"}, "notes_on_the_results": {"notes": ["With 2% less and more volume (steps of 0.02 in ln V), and the shape and atoms relaxed, the pressure changes by +1.12 and −1.04 GPa, which is a bulk modulus of 54.1 GPa. Each 1% of volume changes a by 0.36%, b by 0.50% and c by 0.20%, and the angles too.", "The r²SCAN+rVV10 gap changes by −39 meV when squeezed and by +34 meV when stretched, so dE/d ln V is 1.82 eV and dE/dP is −33.6 meV per GPa.", "The gap stays direct, so the least direct gap has nearly the same slope.", "Its elastic constants didn't settle whether the structure is mechanically stable, and these results are for it with its symmetry kept.", "The remaining notes are on the crystal's structure and ground state.", "At its size, the gap in r²SCAN+rVV10 is typically 20 to 40% too narrow, by our tests, and can be under half the real one."]}, "run_times": {"this_property": ["r²SCAN+rVV10 relaxation in a fixed cell, 7 runs (13 atoms, 120 k-points): from 12 s (3 steps) to 18 s (4 steps) on 16 vCPUs (AMD EPYC), summing to 1.8 min.", "r²SCAN+rVV10 single point with band energies, 3 runs (13 atoms, 75 k-points, bands at 48 k-points): 9 to 10 s each on 16 vCPUs (AMD EPYC), summing to 29 s.", "Together these used 36 vCPU-minutes."]}}